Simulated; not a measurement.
{"formula": "TaRuZn", "space_group": "Cmcm", "property": "electric field gradients and quadrupole couplings", "method": {"name": "r²SCAN", "program": "dft", "known_error": "In our tests on 74 crystals, 83 quadrupole couplings of various elements lay typically 10% from the measured ones, and within 25% four times in five, though small ones can be far off."}, "notes": ["The gradients are for atoms at rest. Vzz is the tensor's principal value of largest size. A coupling is the size of eQVzz/h, for the isotope's tabulated quadrupole moment Q (Stone, IAEA, INDC(NDS)-0833, 2021).", "Spin–orbit coupling is left out, which can move the gradients at and beside Ta. In our tests it moved some heavy elements' by next to nothing, and Bi's in Bi₂Se₃ by over half."], "caution": "Some of these results are doubtful; see the notes after them.", "values": {"sites": {"Ta": {"Vzz_1e21_V_per_m2": 17.7, "asymmetry": 0.39, "isotope": "181Ta", "quadrupole_coupling_size_MHz": 1360, "highest_NQR_line_MHz": 287}, "Ru": {"Vzz_1e21_V_per_m2": 1.41, "asymmetry": 0.1, "isotope": "101Ru", "quadrupole_coupling_size_MHz": 15.7, "highest_NQR_line_MHz": 4.69}, "Zn": {"Vzz_1e21_V_per_m2": 9.58, "asymmetry": 0.1, "Vzz_axis": "at 49° to its shortest bond (to Zn)", "isotope": "67Zn", "quadrupole_coupling_size_MHz": 28.3, "highest_NQR_line_MHz": 8.46}}}, "structure": {"cell": {"a": 4.186, "b": 8.831, "c": 5.016}, "sites": [["Ta", "4c", 0, 0.2821, 0.25], ["Ru", "4c", 0, 0.6045, 0.25], ["Zn", "4a", 0, 0, 0]], "relaxed_in": "r²SCAN", "starting_structure": "a calculated one from the Alexandria database"}, "ground_state": {"method": "r²SCAN", "program": "dft", "energy_above_hull_meV_per_atom": 78, "magnetic_order": "none"}, "notes_on_the_results": {"notes": ["Among the atoms of Zn, Vzz lies along 2 different directions.", "At Ta and Ru, a coarser mesh of k-points may change the gradient by up to a quarter, or by 0.04 × 10²¹ V/m² where it is small."]}, "run_times": {"this_property": ["r²SCAN single point with electric field gradients, 2 runs (6 atoms): 11 s (2,160 k-points) and 22 s (4,320 k-points) on 16 vCPUs (AMD EPYC)."]}}